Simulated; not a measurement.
{"material": "amorphous SiO₂/largely crystalline HfO₂ with an oxide layer of 50% Sn and 50% Ti, at 10.9×10¹⁴ cations/cm²", "family": "thinner and thicker dipole layers between amorphous silica and largely crystalline hafnia", "design": {"dopant": "Ti", "codopant": "Sn", "share": 50, "cations": 12}, "added_cations_1e14_per_cm2": {"Sn": 5.44, "Ti": 5.44}, "method": "Learned potentials made this structure. NEP89 quenched the two films, and PET-MAD relaxed them, and then, with every mass set to 25 u, melted the middle of the stack at 5000 K, held it at 3200 K for 4.5 ps, cooled it to 1400 K in 9 ps and then to 100 K, and relaxed it. r²SCAN at 500 eV (PAW, Γ point, dipole correction) then relaxed it for up to 12 steps, towards 0.12 eV/Å. Atoms tagged 0 stayed where the potentials put them, and those tagged 2 moved as one body. The undoped stacks' and crystalline oxides' values were calculated beforehand in the DFT code, with the same PAW files. A threshold shift is the vacuum step of a blank, which is the same stack with a layer of HfO₂, less this stack's. The blank's layer has as many cations as this one. What HSE06 adds to the blank is taken from a blank with eight. No cell was tested for whether bonds still join the silica to the hafnia.", "check_against_measurements": "At this dose the method failed its check. With La, Al and Y, mean shifts from the blank were 0.37 V off, where predicting no shift gives 0.29, though the three came out in the measured order. From the stack with no layer, which wasn't the check's zero, they were 0.20 V off. The measured values were interpolated or scaled from other doses, and the other elements and quantities are unchecked at this one. No measured shift was compared for Sn. Measured with Ti alone, in other stacks: about +0.25 V for 1 nm of its oxide (Maeng et al., Applied Physics Letters 96, 082905, 2010).", "limits": "There is no silicon channel, gate metal or fixed charge, and the layer was put at the interface by hand. The potentials have no explicit long-range electrostatics. PET-MAD's energies favour large dipoles more than r²SCAN's do, so it probably exaggerates differences between layers. The slab's free faces can set its gap. The melt's height is fixed by an assumed volume for each oxide, which the added thickness mostly repeats.", "note": "This is one small glass. Its step scatters from glass to glass by 0.6 to 1.2 V, depending on the layer, so only the mean of many is a prediction. A state's shares are as the DFT code divides it among the atoms, and another division would give other shares.", "zero_of_the_shifts": "The blank only adds HfO₂ to HfO₂, which should shift nothing, yet its vacuum step lies 0.41 ± 0.05 V from that of the stack with no layer, for an unknown cause. So the zero of these shifts is unsure by about that much, and those from the blank were mostly more negative than the measured ones. This layer's mean shift is negative from the blank and positive from the stack with no layer, so the calculation doesn't show which way it moves a threshold.", "threshold_shift_of_all_cells_V": {"mean": -0.137, "standard_error": 0.065, "cells": 120, "mean_from_the_stack_with_no_layer": 0.294}, "r2SCAN": {"vacuum_step_hafnia_less_silica_eV": -0.503, "slab_gap_eV": 2.157, "highest_filled_state_shares": {"Si": 0.0, "O": 0.95, "Hf": 0.05, "Sn": 0.0, "Ti": 0.0}, "lowest_empty_state_shares": {"Si": 0.03, "O": 0.41, "Hf": 0.01, "Sn": 0.25, "Ti": 0.3}, "threshold_shift_V": -0.543, "largest_force_left_eV_per_angstrom": 0.097, "dopants": {"Sn": {"effective_coordination_number": 4.94, "oxygen_bond_angstrom": 2.04, "share_of_its_oxygens_on_Si": 0.3, "share_of_its_oxygens_on_Hf": 0.59}, "Ti": {"effective_coordination_number": 4.5, "oxygen_bond_angstrom": 1.902, "share_of_its_oxygens_on_Si": 0.28, "share_of_its_oxygens_on_Hf": 0.6}}, "Si_O_Si_bridges": 40, "oxygens_on_one_Si": 16, "O_O_bonds": 0}, "structure_from_the_learned_potentials": {"cell_angstrom": [10.5, 10.5, 31.0], "elements": "Si O O Si Si Si Si O O Si Si O Si O O O O O O Si O O Si O O O O Si O Si O Si O O O O O O Si O O O Si O Si O Si Si O Si O Si Si O O Si O O O O O O O Si O Si O O O O O O O O O Hf Hf Hf O O O Hf O Hf O Hf O Hf Hf Hf O O O Hf O O Hf Hf O O Hf Hf O O O Hf O O Hf O O Hf O O O O O Hf Hf O O Hf O O Hf O O Hf Hf O O O O O O O O O O O Hf O O O Sn O O O O Sn O Ti Ti O O Sn O Ti Sn O Ti O O O Sn O O O O O Sn Ti Ti O O O O O O O", "tags": "000110000011010101110110011001011111011101001111100011011110010010101010121212222212222122112112112121211122111211212122112212222111211211211122111111111111111111111111111111111111", "positions_angstrom": [[0.76, 0.581, 6.184], [4.452, 4.374, 8.35], [8.65, 3.185, 7.073], [0.92, 1.585, 13.069], [9.94, 5.408, 10.454], [4.683, 7.5, 6.883], [5.706, 1.906, 6.276], [0.191, 9.733, 6.891], [2.17, 0.05, 5.532], [8.631, 1.666, 6.484], [6.083, 7.122, 10.845], [4.479, 7.149, 10.654], [9.533, 9.768, 8.033], [7.047, 0.871, 14.821], [4.379, 6.017, 6.271], [0.021, 4.416, 11.601], [1.183, 1.844, 7.109], [8.717, 9.663, 13.548], [8.534, 5.784, 11.159], [7.765, 9.908, 14.854], [5.341, 3.475, 6.012], [5.327, 9.89, 9.634], [7.854, 5.905, 12.616], [3.704, 10.429, 7.787], [3.813, 7.754, 8.239], [1.997, 10.05, 16.488], [0.016, 6.794, 9.85], [9.352, 4.511, 7.677], [2.787, 3.875, 6.373], [1.616, 5.032, 16.748], [4.206, 8.718, 5.893], [3.475, 3.421, 12.404], [4.874, 2.583, 12.515], [8.651, 7.061, 13.423], [9.406, 8.348, 18.518], [6.501, 0.654, 11.661], [7.197, 1.58, 5.734], [6.591, 8.557, 11.411], [3.199, 4.39, 9.433], [6.327, 6.155, 12.147], [8.646, 0.603, 7.726], [3.586, 4.145, 10.963], [1.56, 3.396, 7.321], [2.054, 3.38, 8.866], [3.218, 7.31, 9.654], [2.129, 2.54, 12.484], [0.442, 8.318, 10.308], [5.825, 2.083, 11.29], [2.07, 8.316, 10.221], [7.62, 7.162, 8.032], [9.89, 1.242, 5.491], [4.726, 0.668, 8.817], [5.648, 9.848, 11.251], [1.497, 0.061, 12.95], [8.622, 8.436, 8.029], [9.64, 8.383, 13.215], [6.914, 6.828, 9.474], [4.684, 1.755, 10.102], [0.143, 1.976, 17.547], [9.582, 4.357, 9.273], [0.354, 4.46, 7.042], [10.341, 9.559, 9.441], [4.675, 0.869, 5.557], [4.265, 4.461, 6.726], [0.264, 7.98, 14.321], [3.661, 10.243, 6.161], [2.532, 5.865, 9.426], [8.454, 5.859, 7.448], [10.314, 8.474, 11.776], [5.608, 1.663, 7.894], [6.588, 8.75, 14.934], [6.298, 7.531, 7.145], [10.314, 3.273, 19.856], [6.51, 1.476, 25.507], [4.765, 9.966, 19.742], [5.072, 1.475, 23.981], [8.977, 3.015, 18.04], [10.327, 4.97, 23.977], [6.184, 10.224, 23.694], [8.955, 4.969, 25.445], [3.658, 6.73, 23.502], [10.322, 1.474, 23.978], [1.418, 5.044, 18.355], [5.069, 8.476, 23.987], [3.656, 10.228, 23.499], [7.657, 10.223, 25.079], [8.916, 3.215, 23.494], [3.528, 6.63, 21.363], [7.66, 6.722, 25.079], [7.66, 3.22, 25.077], [2.474, 3.694, 16.248], [7.668, 8.401, 21.67], [3.698, 8.48, 25.459], [1.796, 1.673, 16.168], [10.096, 4.962, 21.845], [8.91, 6.725, 23.494], [0.48, 8.507, 19.884], [8.369, 6.595, 18.286], [1.258, 8.475, 25.506], [0.325, 5.143, 15.739], [2.407, 6.725, 25.084], [8.866, 3.156, 21.387], [6.193, 3.223, 23.686], [7.802, 1.269, 17.716], [10.011, 1.46, 21.869], [3.592, 3.132, 21.418], [0.943, 3.222, 23.686], [6.516, 4.971, 25.507], [1.019, 1.333, 19.42], [9.299, 4.927, 17.997], [4.796, 5.006, 21.842], [2.409, 3.222, 25.08], [4.787, 8.223, 21.86], [1.842, 9.892, 19.33], [0.936, 6.724, 23.693], [4.832, 6.647, 19.837], [0.934, 10.226, 23.693], [8.709, 10.309, 21.426], [2.405, 10.226, 25.083], [8.95, 8.474, 25.449], [5.28, 3.527, 15.821], [3.696, 10.355, 18.139], [3.7, 1.475, 25.455], [3.665, 3.221, 23.498], [6.115, 4.954, 20.048], [6.185, 6.725, 23.695], [1.263, 4.972, 25.506], [10.321, 8.475, 23.979], [5.076, 4.972, 23.982], [7.245, 10.125, 19.837], [7.584, 4.961, 21.578], [10.241, 8.742, 21.704], [8.906, 10.225, 23.492], [0.601, 1.941, 14.611], [1.846, 7.149, 20.364], [6.51, 8.474, 25.509], [9.836, 6.517, 20.02], [3.737, 8.305, 17.422], [1.258, 1.478, 25.508], [4.894, 1.599, 21.787], [6.002, 8.416, 20.315], [2.148, 2.008, 20.828], [3.704, 4.973, 25.451], [8.95, 1.469, 25.452], [6.221, 1.726, 16.415], [7.784, 3.279, 16.34], [6.607, 5.371, 18.057], [9.798, 0.077, 19.61], [7.149, 3.025, 11.066], [8.304, 9.906, 18.049], [7.532, 1.519, 21.47], [2.349, 8.276, 16.227], [10.088, 6.802, 15.6], [8.751, 9.664, 16.122], [0.655, 7.491, 16.837], [3.283, 10.223, 13.729], [2.284, 4.806, 21.087], [0.755, 5.096, 20.122], [8.88, 3.263, 12.041], [4.928, 3.346, 19.89], [3.933, 4.796, 15.331], [2.74, 6.093, 16.148], [10.01, 1.707, 12.236], [2.582, 1.547, 18.112], [6.84, 4.986, 16.098], [6.748, 8.326, 17.808], [5.23, 1.471, 18.171], [8.286, 6.499, 16.153], [5.148, 10.183, 16.539], [3.519, 4.515, 13.62], [6.009, 1.457, 20.069], [5.515, 8.42, 16.36], [8.577, 6.565, 21.528], [5.325, 6.161, 15.541], [7.599, 3.232, 19.63], [3.393, 1.265, 14.947], [7.332, 6.764, 20.007], [4.304, 9.8, 12.133], [8.042, 4.501, 13.43], [3.4, 8.511, 14.725]]}, "structure_after_r2SCAN": {"cell_angstrom": [10.5, 10.5, 31.0], "elements": "Si O O Si Si Si Si O O Si Si O Si O O O O O O Si O O Si O O O O Si O Si O Si O O O O O O Si O O O Si O Si O Si Si O Si O Si Si O O Si O O O O O O O Si O Si O O O O O O O O O Hf Hf Hf O O O Hf O Hf O Hf O Hf Hf Hf O O O Hf O O Hf Hf O O Hf Hf O O O Hf O O Hf O O Hf O O O O O Hf Hf O O Hf O O Hf O O Hf Hf O O O O O O O O O O O Hf O O O Sn O O O O Sn O Ti Ti O O Sn O Ti Sn O Ti O O O Sn O O O O O Sn Ti Ti O O O O O O O", "tags": "000110000011010101110110011001011111011101001111100011011110010010101010121212222212222122112112112121211122111211212122112212222111211211211122111111111111111111111111111111111111", "positions_angstrom": [[0.76, 0.581, 6.184], [4.452, 4.374, 8.35], [8.65, 3.185, 7.073], [0.991, 1.566, 13.081], [9.943, 5.406, 10.45], [4.683, 7.5, 6.883], [5.706, 1.906, 6.276], [0.191, 9.733, 6.891], [2.17, 0.05, 5.532], [8.631, 1.666, 6.484], [6.089, 7.105, 10.839], [4.486, 7.136, 10.65], [9.533, 9.768, 8.033], [7.124, 0.821, 14.789], [4.379, 6.017, 6.271], [0.027, 4.42, 11.602], [1.183, 1.844, 7.109], [8.802, 9.644, 13.53], [8.543, 5.8, 11.142], [7.848, 9.864, 14.835], [5.341, 3.475, 6.012], [5.34, 9.889, 9.618], [7.865, 5.896, 12.595], [3.704, 10.429, 7.787], [3.813, 7.754, 8.239], [2.078, 9.983, 16.45], [0.027, 6.784, 9.832], [9.352, 4.511, 7.677], [2.787, 3.875, 6.373], [1.742, 4.959, 16.735], [4.206, 8.718, 5.893], [3.531, 3.403, 12.402], [4.938, 2.58, 12.504], [8.66, 7.053, 13.391], [9.49, 8.238, 18.458], [6.545, 0.634, 11.635], [7.197, 1.58, 5.734], [6.614, 8.539, 11.385], [3.205, 4.383, 9.436], [6.335, 6.131, 12.132], [8.646, 0.603, 7.726], [3.612, 4.128, 10.957], [1.56, 3.396, 7.321], [2.054, 3.38, 8.866], [3.226, 7.3, 9.652], [2.195, 2.513, 12.479], [0.457, 8.306, 10.29], [5.876, 2.068, 11.278], [2.083, 8.315, 10.2], [7.62, 7.162, 8.032], [9.89, 1.242, 5.491], [4.726, 0.668, 8.817], [5.681, 9.836, 11.231], [1.556, 0.037, 12.968], [8.622, 8.436, 8.029], [9.687, 8.34, 13.201], [6.911, 6.806, 9.464], [4.716, 1.749, 10.104], [0.242, 1.884, 17.522], [9.582, 4.357, 9.273], [0.354, 4.46, 7.042], [10.344, 9.554, 9.436], [4.675, 0.869, 5.557], [4.265, 4.461, 6.726], [0.318, 7.908, 14.288], [3.661, 10.243, 6.161], [2.539, 5.856, 9.43], [8.454, 5.859, 7.448], [10.364, 8.449, 11.768], [5.608, 1.663, 7.894], [6.68, 8.7, 14.903], [6.298, 7.531, 7.145], [10.398, 3.163, 19.816], [6.582, 1.352, 25.472], [4.861, 9.885, 19.727], [5.144, 1.35, 23.946], [9.068, 2.92, 18.012], [10.4, 4.846, 23.942], [6.256, 10.099, 23.659], [9.027, 4.845, 25.41], [3.73, 6.606, 23.466], [10.394, 1.35, 23.943], [1.503, 4.96, 18.33], [5.142, 8.352, 23.951], [3.728, 10.104, 23.463], [7.729, 10.099, 25.044], [8.988, 3.09, 23.458], [3.608, 6.51, 21.334], [7.732, 6.598, 25.044], [7.733, 3.095, 25.042], [2.592, 3.618, 16.252], [7.737, 8.28, 21.632], [3.771, 8.356, 25.424], [1.883, 1.618, 16.163], [10.184, 4.846, 21.799], [8.982, 6.6, 23.459], [0.566, 8.386, 19.832], [8.45, 6.488, 18.266], [1.33, 8.351, 25.471], [0.477, 5.085, 15.69], [2.479, 6.6, 25.048], [8.957, 3.033, 21.352], [6.265, 3.099, 23.65], [7.895, 1.175, 17.672], [10.086, 1.336, 21.822], [3.671, 3.013, 21.395], [1.016, 3.098, 23.651], [6.588, 4.846, 25.471], [1.111, 1.219, 19.391], [9.382, 4.828, 17.929], [4.878, 4.891, 21.8], [2.481, 3.098, 25.045], [4.857, 8.108, 21.817], [1.932, 9.77, 19.284], [1.008, 6.6, 23.658], [4.902, 6.537, 19.803], [1.006, 10.101, 23.657], [8.794, 10.189, 21.392], [2.477, 10.101, 25.048], [9.023, 8.35, 25.414], [5.357, 3.444, 15.804], [3.8, 10.261, 18.125], [3.772, 1.351, 25.42], [3.738, 3.097, 23.462], [6.185, 4.839, 20.024], [6.257, 6.601, 23.66], [1.336, 4.848, 25.471], [10.393, 8.351, 23.944], [5.148, 4.848, 23.947], [7.334, 10.004, 19.8], [7.662, 4.848, 21.55], [10.324, 8.634, 21.642], [8.979, 10.101, 23.457], [0.681, 1.937, 14.616], [1.9, 7.01, 20.356], [6.583, 8.349, 25.474], [9.902, 6.408, 19.981], [3.839, 8.233, 17.398], [1.33, 1.354, 25.472], [4.964, 1.48, 21.757], [6.078, 8.298, 20.29], [2.229, 1.894, 20.803], [3.776, 4.849, 25.416], [9.022, 1.345, 25.416], [6.303, 1.642, 16.395], [7.863, 3.188, 16.304], [6.686, 5.27, 18.018], [9.88, -0.032, 19.561], [7.213, 3.001, 11.067], [8.402, 9.816, 18.024], [7.611, 1.403, 21.432], [2.446, 8.221, 16.208], [10.201, 6.726, 15.587], [8.837, 9.612, 16.096], [0.779, 7.419, 16.821], [3.341, 10.173, 13.736], [2.373, 4.686, 21.056], [0.843, 4.997, 20.113], [8.931, 3.233, 12.066], [5.008, 3.228, 19.862], [4.054, 4.733, 15.324], [2.88, 6.017, 16.162], [10.078, 1.692, 12.245], [2.682, 1.448, 18.094], [6.949, 4.905, 16.065], [6.83, 8.238, 17.762], [5.328, 1.38, 18.149], [8.399, 6.42, 16.119], [5.234, 10.111, 16.507], [3.58, 4.495, 13.615], [6.082, 1.341, 20.051], [5.615, 8.336, 16.324], [8.65, 6.448, 21.493], [5.445, 6.091, 15.505], [7.694, 3.128, 19.601], [3.492, 1.207, 14.943], [7.403, 6.644, 19.978], [4.344, 9.796, 12.122], [8.07, 4.494, 13.416], [3.474, 8.444, 14.688]]}, "run_times": ["melt and quench of 2 cells with the learned potential PET-MAD, 64 runs (180 atoms): 2,502 to 6,397 s each on 4 vCPUs (AMD EPYC, Intel Xeon).", "r²SCAN relaxation, 127 runs (180 atoms): 124 to 801 s each on 16 vCPUs (AMD EPYC, Intel Xeon).", "HSE06 single point, 4 runs (180 atoms): 538 to 1,555 s each on 16 vCPUs (AMD EPYC, Intel Xeon)."]}